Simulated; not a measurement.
{"formula": "Ba2FeTiO6", "space_group": "P3m1", "property": "band gap", "method": {"name": "HSE06, without phonons or spin–orbit coupling", "program": "dft", "known_error": "In our tests HSE06 and r²SCAN disagreed on which magnets are half-metals, as on Co₂MnSi and Co₂FeSi, and we have no test of one spin's gap against measurement."}, "notes": ["HSE06 exaggerates a metal's splitting of the spins, and can make a half-metal of one that really has no such gap, or no moments.", "The calculation keeps the crystal's symmetry, so it could miss a gap that needs orbitals or charges to order, or atoms to pair.", "The remaining notes are on the crystal's structure and ground state.", "r²SCAN+U can choose the wrong magnetic order, or give one to a crystal that really has none."], "caution": "Some of these results are doubtful; see the notes after them.", "values": {"band_gap_eV": 0.0, "gap_of_one_spin_eV": 2.65, "sizes_of_the_largest_moments_within_atomic_spheres_μB": {"Fe": 3.96, "O": 0.2}}, "structure": {"cell": {"a": 5.695, "c": 14.006}, "sites": [["Ba", "1a", 0, 0, 0], ["Ba", "1a", 0, 0, 0.3182], ["Ba", "1b", "1/3", "2/3", 0.4997], ["Ba", "1b", "1/3", "2/3", 0.8108], ["Ba", "1c", "2/3", "1/3", 0.1604], ["Ba", "1c", "2/3", "1/3", 0.6538], ["Fe", "1a", 0, 0, 0.566], ["Fe", "1a", 0, 0, 0.7563], ["Fe", "1b", "1/3", "2/3", 0.2533], ["Ti", "1b", "1/3", "2/3", 0.0597], ["Ti", "1c", "2/3", "1/3", 0.4054], ["Ti", "1c", "2/3", "1/3", 0.9037], ["O", "3d", 0.1477, 0.8523, 0.6517], ["O", "3d", 0.1838, 0.8162, 0.1626], ["O", "3d", 0.4998, 0.5002, 0.9919], ["O", "3d", 0.5032, 0.4968, 0.3317], ["O", "3d", 0.8293, 0.1707, 0.83], ["O", "3d", 0.8374, 0.1626, 0.4924]], "relaxed_in": "r²SCAN+U (U = 2.5 eV on Fe and 1.4 eV on Ti)", "starting_structure": "a calculated one from the Materials Project"}, "ground_state": {"method": "r²SCAN+U", "program": "dft", "energy_above_hull_meV_per_atom": 32, "band_gap_eV": 0.0, "magnetic_order": "ferrimagnetic"}, "notes_on_the_results": {"notes": ["It is a half-metal in HSE06: the minority spin has a gap of 2.65 eV, with the Fermi level about 1.1 eV above the gap's lower edge.", "HSE06's state is the lower of two that were found with the d or f orbitals filled differently, by 29 meV per atom.", "In r²SCAN+U it is a half-metal too.", "The remaining notes are on the crystal's structure and ground state.", "The crystal lies 32 meV per atom above another structure of this formula, one from our own calculations in space group R3m.", "The Fe ions lie on a symmetry axis and, by a rough count from the net moment, may have their d level partly filled, and no run started from a Jahn–Teller distortion that alternates from ion to ion. So r²SCAN+U could have missed a gap that needs such a distortion, or an order of the orbitals or charges.", "The ground state's Fermi level lies about 0.1 eV below a gap of about 0.5 eV, with 1 hole between them for every 30 atoms.", "The crystal comes out as a metal with its U, which suits insulators: a U favours moments, and an order of charges or orbitals that would open a gap can be missed."]}, "run_times": {"this_property": ["HSE06 single point with band energies, 2 runs (30 atoms, 50 k-points, bands at 5 k-points, spin-polarised): 7.9 to 9.2 min each on 32 vCPUs (AMD EPYC).", "PBEsol+U single point, 6 runs (30 atoms, 9 k-points, spin-polarised): 14 to 24 s each on 4 vCPUs (AMD EPYC), summing to 2.2 min.", "PBEsol+U search for the lowest filling of the orbitals (30 atoms, 9 k-points, spin-polarised, light settings): 46 s on 4 vCPUs (AMD EPYC).", "Together these used 9.4 vCPU-hours."]}}